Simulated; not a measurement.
{"formula": "Ca2IrPdZn", "space_group": "Imm2", "property": "phonon-limited electrical resistivity", "method": {"name": "Harmonic phonons and their coupling to the electrons by linear response in PBEsol, with spin–orbit coupling, and then the Boltzmann equation, whose result our own script scales to the converged plasma energy", "program": "dft", "known_error": "In our tests on 16 heavy metals it gave 0.6 to 1.3 times the measured resistivities, and typically 0.85 times."}, "notes": ["The mesh of phonons stands for a supercell 12 Å wide. The electrons' smearing of 0.4 eV, with which the phonons were calculated, can hide a weak charge-density wave. For the sums over the Fermi surface, the phonons and their coupling were interpolated onto a much denser mesh.", "The resistivity that is given without an axis is the inverse of the conductivity's mean over directions, the mean free path is a mean too, and the plasma energy a root mean square.", "In our tests on 19 superconductors, which were without spin–orbit coupling, λ in PBEsol missed the value inferred from experiment by a factor of 1.4 on average.", "It's in PBEsol since we don't run r²SCAN's linear response with spin–orbit coupling."], "caution": "Some of these results are doubtful; see the notes after them.", "structure": {"cell": {"a": 4.155, "b": 8.676, "c": 5.708}, "sites": [["Ca", "4d", 0, 0.299, 0], ["Ir", "2a", 0, 0, 0.2634], ["Pd", "2a", 0, 0, 0.7376], ["Zn", "2b", 0, 0.5, 0.5174]], "relaxed_in": "r²SCAN", "starting_structure": "a calculated one from the Open Quantum Materials Database"}, "values": {"resistivity_300K_microohm_cm": 15, "resistivity_by_axis_300K_microohm_cm": {"a": 13, "b": 19, "c": 15}, "resistivity_rise_300K_percent_per_K": 0.35, "resistivity_77K_microohm_cm": 2.9, "resistivity_of_8nm_wire_along_best_of_three_axes_300K_microohm_cm": 28, "current_weighted_mean_free_path_300K_nm": 13, "drude_lifetime_300K_fs": 20, "electronic_thermal_conductivity_by_wiedemann_franz_300K_W_per_m_K": 48, "plasma_energy_eV": 4.0, "plasma_energy_by_axis_eV": {"a": 4.2, "b": 3.4, "c": 4.3}, "root_mean_square_fermi_speed_1e6_m_per_s": 0.56, "states_of_both_spins_at_fermi_level_per_eV_per_atom": 0.39, "electron_phonon_coupling_lambda": 0.22, "transport_electron_phonon_coupling": 0.21, "phonon_energy_below_which_half_of_the_transport_coupling_lies_meV": 12, "phonon_energy_below_which_half_of_the_resistivity_at_77K_lies_meV": 11}, "ground_state": {"method": "r²SCAN", "program": "dft", "energy_above_hull_meV_per_atom": 19, "magnetic_order": "none"}, "notes_on_the_results": {"notes": ["The values aren't for the structure given, but for the one to which it relaxes again in PBEsol without spin–orbit coupling, where its volume is 2.2% smaller.", "In μΩ cm, the resistivity is 1207 times the transport coupling, λ_tr, over the square of the plasma energy in eV, times 0.98 for how fully 300 K excites the phonons, and times 0.98 for the rest: the current favours the states that scatter least, and the bands change within kT of the Fermi level. The rise with temperature and the value at 77 K are by Ziman's formula, which at 77 K lay 10 to 80% above the full Boltzmann equation in our tests.", "The wire is a square one along a, the best of three directions at right angles, whose walls scatter every electron diffusely. Wires in other directions may differ: in our two tests on cubic metals, they gave up to 7% more in NiAl, and about twice as much in ReO₃.", "The mean free path isn't scaled to the converged plasma energy, and its convergence with the mesh for the Fermi surface wasn't checked. With an eighth of the points on the mesh for the Fermi surface, the resistivity comes out within 1%, and the wire's differs by under 1%. The full mesh's density of states is within 3% of the converged one. The phonons' own mesh wasn't refined. At q = (0, 0.5, 0.5) and q = (0.5, 0.5, 0) in the reciprocal axes of the cell that is given, where a distortion would double the primitive cell, the phonons are merely interpolated, so an instability there could be missed."]}, "run_times": {"this_property": ["PBEsol single point, 2 runs (5 atoms): 5 s (96 k-points) and 19 s (864 k-points) on 4 vCPUs (Intel Xeon).", "PBEsol relaxation (5 atoms, 432 k-points, 6 steps): 17 s on 4 vCPUs (Intel Xeon).", "PBEsol+SOC DFPT electron–phonon coupling with its ground state, Boltzmann resistivity and Eliashberg equations (5 atoms, 432 k-points, 16-point q-mesh, 8,192-point fine k- and q-mesh): 4.1 h on 60 vCPUs (Intel Xeon).", "Together these used 249 vCPU-hours."]}}